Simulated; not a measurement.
{"formula": "Na2LiAuSe2", "space_group": "Ibam", "property": "band gap", "method": {"name": "HSE06, without phonons or spin–orbit coupling, but for the values that name the coupling", "program": "dft", "known_error": "In our tests on 150 semiconductors to which it gave 1 to 4 eV, HSE06 missed the measured gap by 0.3 eV on average, and was up to about 1 eV too narrow in ionic ones."}, "notes": ["HSE06's band edges were sought on its k-mesh, at points where the ground state's bands lie at or near their edges, and where its own levels pointed to a narrower gap. So a place that symmetry doesn't fix is usually taken from those bands, and is only rough.", "The change that spin–orbit coupling makes to the gap is from HSE06 made self-consistent with it.", "In our tests on 16 gaps under 4 eV, HSE06 with the coupling was 0.2 eV narrower than measured on average, and it can be 1 eV narrower in an ionic crystal.", "Coordinates of k are in the reciprocal axes of the conventional cell."], "structure": {"cell": {"a": 6.593, "b": 12.074, "c": 7.092}, "sites": [["Na", "8g", 0, 0.2827, 0.25], ["Li", "4a", 0, 0, 0.25], ["Au", "4d", 0.5, 0, 0], ["Se", "8j", 0.2025, 0.1218, 0]], "relaxed_in": "r²SCAN", "starting_structure": "a calculated one, made by putting other elements into a structure from the Materials Project or the Crystallography Open Database and relaxing it with the learned potential PET-OMat"}, "values": {"band_gap_eV": 3.04, "gap_type": "indirect", "valence_top_at": "zone-boundary point k = (0.5, 0.5, 0)", "conduction_bottom_at": "Γ", "least_direct_gap_eV": 3.54, "least_direct_gap_at": "near k = (0, 0.17, 0)", "band_gap_with_spin_orbit_eV": 2.96, "least_direct_gap_with_spin_orbit_eV": 3.43}, "ground_state": {"method": "r²SCAN", "program": "dft", "energy_above_hull_meV_per_atom": 24, "band_gap_eV": 2.55, "band_gap_with_spin_orbit_eV": 2.47, "magnetic_order": "none"}, "run_times": {"this_property": ["HSE06 single point with band energies, 2 runs (12 atoms): 11 s (16 k-points, bands at 2 k-points) and 32 s (32 k-points, bands at 6 k-points) on 16 vCPUs.", "HSE06+SOC single point with band energies (12 atoms, 16 k-points, bands at 2 k-points): 59 s on 16 vCPUs (AMD EPYC).", "Together these used 27 vCPU-minutes."]}}